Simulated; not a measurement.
{"material": "amorphous Si₀.₆La₀.₄O₁.₈ on monolayer MoTe₂", "family": "amorphous insulators on monolayer channels", "design": {"channel": "MoTe2", "host": "Si", "guest": "La", "share": 0.4, "nitrogen": 0}, "what": "one periodic stack of amorphous Si₀.₆La₀.₄O₁.₈ and monolayer MoTe₂, with two interfaces", "formula": "La20Mo12H8O94Si30Te24", "method": "A stack is periodic, with one perfect trigonal prismatic sheet of 12 formula units between the two faces of a film of the insulator. The film was melted and quenched alone by the learned potential PET-MAD, with every mass set to 25 u, and four hydrogens on each face, which extra anions balance (two H₂O in an oxide). Restraints kept it within 21 Å, the anions apart, and each hydrogen on an anion near its face. That potential, with D3's dispersion, laid the sheet on the film and set the stack's height. Then r²SCAN+rVV10 relaxed its atoms for up to about eight steps at Γ, and r²SCAN at one other k-point lined up the sheet and the film's middle by the potentials at their atoms. The insulator's edges are medians over 6 cells of the glass alone, which PET-MAD quenched and r²SCAN relaxed. They are from PBE0 with 1/ε∞ of exact exchange, in one snapshot of PET-MAD's zero-point and 300 K vibrations. The sheet is cut from the 2H crystal, as r²SCAN+rVV10 relaxes that. Its edges are the free sheet's in HSE06, each moved as spin–orbit coupling moves r²SCAN's. The code is our DFT code, but for the crystal, the spin–orbit shifts and the glass's ε∞, which are VASP's.", "check_against_measurements": {"summary": "This method failed its check, against 20 barriers for holes by photoemission on MoS₂ and WS₂ of one or more layers. A change of insulator was 1.31 eV off (root mean square), where 0.5 was allowed and predicting no change gives 1.28. The values were 1.0 eV off, and the worst, one each of TiO₂ and ZnO, 2.5 eV. Three changes of channel on silica were 0.95 eV off, against 0.57. Six conduction edges by internal photoemission were from 0.4 eV too low to 1.4 eV too high. These figures are from before hydrogen was tethered to the anions in the melt. The channel's gap, which the barrier for electrons subtracts, is unchecked, as are the density, the permittivity and the bonds.", "properties": {}}, "caveats": ["The barriers rest on the dipoles of the film's faces, which the potential and the assumed amount of hydrogen set, and the standard errors leave that out. The potential feels no long-range field, and nothing keeps a film unpolarised. So a stack's barriers are for the film's middle, between faces whose own can differ by 2 eV. An insulator that is grown on a sheet may meet it quite differently, and its screening of the sheet's gap isn't included.", "A stack has a gap if r²SCAN gives it over 0.3 eV at its one k-point. The others are averaged in, and the mean is unsound if they are the majority.", "By our own rule, a cell is partly crystallised if its cations' strongest Bragg peak is over half a perfect crystal's. Glassy ones have 0.15 to 0.4 of it, and some lie between.", "The hybrid's gaps of these glasses can miss those of real films by about 2 eV either way. Silica's is 9.9 eV against a measured 8.9 (Afanas'ev and Stesmans, 2000).", "The quick quench leaves defects in some films, such as molecules of water, or silicon with under four anions."], "against_photoemission": "This very pair wasn't compared. In the check's SiO₂ on multilayer MoTe₂, the insulator's conduction edge over the channel's valence edge is 0.28 eV below one group's measured value. This design may miss by another amount.", "this_stack": {"electron_barrier_ev": 2.548, "hole_barrier_ev": 3.433, "r2scan_gap_at_one_k_point_ev": 1.509}, "mean_of_all_stacks": {"electron_barrier_ev": 2.613, "hole_barrier_ev": 3.368, "percent_with_a_gap": 100.0}, "partly_crystallised": false, "strongest_bragg_peak_of_the_cations": 0.174, "closest_pair_across_without_hydrogen": {"atoms": "Te–O", "angstrom": 3.22}, "hydrogens_on_no_anion": 0, "oxygens_with_two_or_more_hydrogens": 1, "silicons_with_under_four_anions": 0, "quench_ps": 15.0, "structure_from_learned_potential": {"lattice_angstrom": [[12.271, 0.0, 0.0], [-6.135, 10.627, 0.0], [0.0, 0.0, 26.557]], "sites_fractional": [["Mo", 0.1543, 0.6653, 0.0622], ["Te", 0.8206, 0.3326, 0.9958], ["Te", 0.8214, 0.3327, 0.1308], ["Mo", 0.3212, 0.0006, 0.0621], ["Te", 0.9875, 0.6643, 0.9947], ["Te", 0.9882, 0.6665, 0.1299], ["Mo", 0.1521, 0.1634, 0.0613], ["Te", 0.8212, 0.8323, 0.9947], ["Te", 0.8212, 0.8306, 0.1292], ["Mo", 0.3209, 0.5012, 0.0612], ["Te", 0.9868, 0.1656, 0.9942], ["Te", 0.9882, 0.1647, 0.1302], ["Mo", 0.4876, 0.8317, 0.0626], ["Te", 0.1524, 0.4981, 0.9944], ["Te", 0.1547, 0.4989, 0.1297], ["Mo", 0.4893, 0.3328, 0.0618], ["Te", 0.155, 0.9985, 0.9936], ["Te", 0.1533, 0.9989, 0.1296], ["Mo", 0.6535, 0.6653, 0.0619], ["Te", 0.3213, 0.3321, 0.9942], ["Te", 0.3187, 0.3323, 0.1267], ["Mo", 0.8227, 0.9992, 0.0627], ["Te", 0.4875, 0.6671, 0.9939], ["Te", 0.4873, 0.6649, 0.1298], ["Mo", 0.6545, 0.1668, 0.0632], ["Te", 0.3216, 0.833, 0.995], ["Te", 0.3215, 0.8338, 0.1289], ["Mo", 0.8206, 0.4989, 0.0631], ["Te", 0.4888, 0.1654, 0.9944], ["Te", 0.4872, 0.1667, 0.1304], ["Mo", 0.9886, 0.8326, 0.0617], ["Te", 0.6553, 0.4991, 0.9945], ["Te", 0.6538, 0.5002, 0.1306], ["Mo", 0.9873, 0.3316, 0.0629], ["Te", 0.6549, 0.9993, 0.9959], ["Te", 0.6555, 0.9988, 0.1298], ["O", 0.5843, 0.438, 0.4877], ["Si", 0.4625, 0.0943, 0.5555], ["Si", 0.8096, 0.5383, 0.7326], ["Si", 0.2939, 0.5049, 0.3361], ["O", 0.4812, 0.8314, 0.6227], ["O", 0.9775, 0.6245, 0.4943], ["O", 0.6937, 0.9123, 0.5198], ["O", 0.9146, 0.757, 0.57], ["La", 0.8304, 0.826, 0.3828], ["O", 0.2359, 0.1718, 0.625], ["La", 0.8304, 0.2556, 0.5619], ["Si", 0.5047, 0.8161, 0.7776], ["O", 0.3462, 0.7931, 0.8722], ["O", 0.457, 0.2154, 0.5347], ["Si", 0.8123, 0.8531, 0.2692], ["O", 0.3874, 0.447, 0.3284], ["O", 0.2163, 0.6866, 0.243], ["O", 0.1231, 0.7332, 0.7149], ["O", 0.8036, 0.7797, 0.4762], ["O", 0.8232, 0.6018, 0.3336], ["O", 0.9317, 0.5731, 0.7684], ["O", 0.86, 0.1539, 0.3871], ["Si", 0.7714, 0.0037, 0.7775], ["La", 0.9529, 0.3548, 0.3406], ["O", 0.2626, 0.4519, 0.5753], ["Si", 0.9611, 0.8909, 0.595], ["Si", 0.1682, 0.4972, 0.6812], ["Si", 0.6615, 0.3471, 0.4064], ["Si", 0.3566, 0.8422, 0.4863], ["O", 0.3984, 0.6818, 0.8], ["O", 0.6947, 0.4006, 0.7535], ["O", 0.2585, 0.2299, 0.3968], ["O", 0.1847, 0.9476, 0.6686], ["O", 0.5968, 0.1256, 0.5773], ["O", 0.0337, 0.2601, 0.5913], ["Si", 0.6586, 0.2554, 0.2969], ["Si", 0.7695, 0.9379, 0.5735], ["La", 0.3657, 0.2313, 0.3259], ["Si", 0.6902, 0.1391, 0.849], ["O", 0.5197, 0.1185, 0.293], ["O", 0.8534, 0.1743, 0.4844], ["O", 0.5742, 0.0164, 0.8759], ["O", 0.7668, 0.6411, 0.7281], ["O", 0.4828, 0.8413, 0.2453], ["O", 0.3665, 0.0223, 0.859], ["La", 0.4637, 0.6569, 0.5726], ["O", 0.7854, 0.0119, 0.7163], ["O", 0.7311, 0.7128, 0.2469], ["La", 0.7017, 0.7601, 0.6867], ["O", 0.0475, 0.1635, 0.4483], ["O", 0.934, 0.9167, 0.6516], ["O", 0.1683, 0.6619, 0.8035], ["O", 0.074, 0.1651, 0.7457], ["O", 0.5151, 0.605, 0.6554], ["O", 0.7198, 0.8658, 0.3146], ["O", 0.2005, 0.0554, 0.2828], ["La", 0.6838, 0.0066, 0.2624], ["O", 0.6129, 0.644, 0.3769], ["La", 0.1224, 0.8771, 0.3343], ["O", 0.9188, 0.978, 0.5599], ["O", 0.4588, 0.8648, 0.4427], ["O", 0.7767, 0.4186, 0.5826], ["O", 0.9364, 0.8712, 0.3002], ["O", 0.5443, 0.3581, 0.3832], ["O", 0.2938, 0.6358, 0.6734], ["O", 0.6424, 0.2463, 0.4486], ["O", 0.0488, 0.2674, 0.8323], ["Si", 0.0766, 0.6179, 0.7545], ["La", 0.3226, 0.1317, 0.8019], ["O", 0.2007, 0.3864, 0.6836], ["O", 0.729, 0.1041, 0.7952], ["O", 0.7671, 0.2295, 0.2758], ["O", 0.2518, 0.9561, 0.7608], ["La", 0.1612, 0.1993, 0.5406], ["O", 0.3486, 0.035, 0.3616], ["La", 0.7839, 0.568, 0.5253], ["O", 0.61, 0.3448, 0.6605], ["O", 0.3568, 0.6461, 0.3052], ["O", 0.4638, 0.9178, 0.7932], ["O", 0.0678, 0.9874, 0.3932], ["O", 0.6514, 0.8607, 0.7906], ["Si", 0.4417, 0.9988, 0.333], ["O", 0.4455, 0.299, 0.733], ["Si", 0.2822, 0.6671, 0.8366], ["La", 0.3977, 0.3948, 0.6605], ["O", 0.9687, 0.7382, 0.4034], ["O", 0.654, 0.2477, 0.8409], ["Si", 0.1181, 0.4156, 0.5823], ["O", 0.8137, 0.1889, 0.8861], ["O", 0.1524, 0.4165, 0.3184], ["O", 0.8459, 0.5101, 0.6762], ["O", 0.177, 0.0702, 0.4788], ["O", 0.0487, 0.4321, 0.5337], ["O", 0.3466, 0.3379, 0.5008], ["O", 0.087, 0.4794, 0.6298], ["O", 0.7775, 0.0529, 0.6057], ["La", 0.6299, 0.5469, 0.2987], ["O", 0.222, 0.8101, 0.4609], ["Si", 0.4744, 0.3556, 0.5284], ["Si", 0.9488, 0.2149, 0.4368], ["O", 0.5083, 0.808, 0.7162], ["O", 0.9978, 0.5499, 0.3752], ["La", 0.5112, 0.7649, 0.3776], ["La", 0.6171, 0.0623, 0.6657], ["La", 0.9944, 0.138, 0.6717], ["La", 0.0578, 0.8393, 0.4871], ["Si", 0.1446, 0.1154, 0.4263], ["Si", 0.7556, 0.3884, 0.6422], ["O", 0.3252, 0.719, 0.5193], ["O", 0.2326, 0.5434, 0.8712], ["Si", 0.5724, 0.2954, 0.7201], ["Si", 0.2308, 0.0372, 0.6205], ["O", 0.3203, 0.5582, 0.3945], ["O", 0.144, 0.1141, 0.8316], ["O", 0.3538, 0.8797, 0.688], ["O", 0.5543, 0.1575, 0.7237], ["Si", 0.0442, 0.1433, 0.8056], ["Si", 0.3514, 0.7568, 0.2721], ["O", 0.4988, 0.4348, 0.5793], ["La", 0.1191, 0.5706, 0.4653], ["O", 0.8344, 0.9682, 0.233], ["Si", 0.6854, 0.8047, 0.4792], ["O", 0.0253, 0.3639, 0.4252], ["O", 0.335, 0.8562, 0.3111], ["Si", 0.4304, 0.9398, 0.8519], ["O", 0.7826, 0.2716, 0.6506], ["Si", 0.3996, 0.7804, 0.6727], ["O", 0.781, 0.4883, 0.4214], ["O", 0.6994, 0.8004, 0.5991], ["Si", 0.893, 0.5917, 0.3831], ["O", 0.7096, 0.2974, 0.356], ["O", 0.3572, 0.0416, 0.6006], ["La", 0.4523, 0.4682, 0.4275], ["Si", 0.2286, 0.8806, 0.7105], ["O", 0.695, 0.8821, 0.427], ["O", 0.6268, 0.3551, 0.2736], ["O", 0.1157, 0.9666, 0.5782], ["La", 0.6518, 0.0645, 0.4402], ["O", 0.4197, 0.9834, 0.5131], ["O", 0.4375, 0.3527, 0.24], ["O", 0.5521, 0.6761, 0.4858], ["O", 0.8942, 0.0268, 0.8084], ["O", 0.5581, 0.9837, 0.3537], ["O", 0.0889, 0.5045, 0.7284], ["H", 0.5036, 0.3333, 0.231], ["H", 0.1324, 0.0499, 0.2627], ["H", 0.2139, 0.7151, 0.2093], ["H", 0.3903, 0.3482, 0.2097], ["H", 0.1793, 0.4606, 0.8566], ["H", 0.6906, 0.3063, 0.8129], ["H", 0.9725, 0.2509, 0.8496], ["H", 0.8163, 0.125, 0.9058]]}, "structure_after_r2scan": {"lattice_angstrom": [[12.271, 0.0, 0.0], [-6.135, 10.627, 0.0], [0.0, 0.0, 26.557]], "sites_fractional": [["Mo", 0.1357, 0.637, 0.0627], ["Te", 0.8218, 0.3258, 0.0022], ["Te", 0.8225, 0.326, 0.1227], ["Mo", 0.3242, 0.0144, 0.0628], ["Te", 0.991, 0.6581, 0.9907], ["Te", 0.9904, 0.6581, 0.1346], ["Mo", 0.1363, 0.1373, 0.0629], ["Te", 0.8245, 0.8234, 0.0029], ["Te", 0.8246, 0.8232, 0.1222], ["Mo", 0.3233, 0.5111, 0.063], ["Te", 0.9894, 0.1568, 0.9914], ["Te", 0.9895, 0.1586, 0.134], ["Mo", 0.5084, 0.8238, 0.0641], ["Te", 0.1549, 0.4887, 0.9923], ["Te", 0.1542, 0.4882, 0.1338], ["Mo", 0.5131, 0.3253, 0.0626], ["Te", 0.1577, 0.9923, 0.9907], ["Te", 0.1563, 0.9916, 0.1348], ["Mo", 0.6365, 0.6386, 0.0627], ["Te", 0.3248, 0.3244, 0.0041], ["Te", 0.3244, 0.3241, 0.1199], ["Mo", 0.8239, 0.0084, 0.063], ["Te", 0.4892, 0.6595, 0.9915], ["Te", 0.4896, 0.6566, 0.1351], ["Mo", 0.6381, 0.1394, 0.0628], ["Te", 0.3231, 0.8256, 0.004], ["Te", 0.3211, 0.8259, 0.1204], ["Mo", 0.8243, 0.5128, 0.0626], ["Te", 0.4916, 0.1585, 0.9905], ["Te", 0.4919, 0.1589, 0.1345], ["Mo", 0.0122, 0.825, 0.0626], ["Te", 0.6574, 0.4927, 0.991], ["Te", 0.6586, 0.4935, 0.1342], ["Mo", 0.0059, 0.323, 0.0625], ["Te", 0.656, 0.989, 0.9924], ["Te", 0.6591, 0.9927, 0.1338], ["O", 0.5812, 0.4629, 0.505], ["Si", 0.4336, 0.0866, 0.5543], ["Si", 0.7845, 0.5272, 0.7306], ["Si", 0.3174, 0.5053, 0.3336], ["O", 0.4432, 0.8067, 0.6184], ["O", 0.0019, 0.6524, 0.5001], ["O", 0.7049, 0.9273, 0.5161], ["O", 0.8919, 0.7492, 0.5786], ["La", 0.8417, 0.8205, 0.3837], ["O", 0.1959, 0.1642, 0.6322], ["La", 0.7964, 0.2451, 0.5532], ["Si", 0.4922, 0.8248, 0.7738], ["O", 0.3307, 0.8351, 0.862], ["O", 0.4556, 0.215, 0.5276], ["Si", 0.8535, 0.8573, 0.2697], ["O", 0.4058, 0.4411, 0.3276], ["O", 0.264, 0.6871, 0.2358], ["O", 0.0959, 0.7239, 0.7108], ["O", 0.8023, 0.7772, 0.4781], ["O", 0.8153, 0.6086, 0.3428], ["O", 0.906, 0.5692, 0.7676], ["O", 0.8931, 0.1656, 0.3835], ["Si", 0.757, 0.0016, 0.7735], ["La", 0.9813, 0.3673, 0.3369], ["O", 0.2297, 0.4638, 0.5629], ["Si", 0.949, 0.8877, 0.5997], ["Si", 0.1412, 0.4901, 0.6819], ["Si", 0.6819, 0.3439, 0.4166], ["Si", 0.3534, 0.8539, 0.4805], ["O", 0.3789, 0.6994, 0.799], ["O", 0.672, 0.3891, 0.7521], ["O", 0.2799, 0.2223, 0.3976], ["O", 0.184, 0.9628, 0.678], ["O", 0.5635, 0.0968, 0.572], ["O", 0.0139, 0.2667, 0.5893], ["Si", 0.6758, 0.2566, 0.3051], ["Si", 0.7633, 0.943, 0.5728], ["La", 0.3992, 0.2318, 0.3286], ["Si", 0.7021, 0.1493, 0.8491], ["O", 0.5421, 0.1192, 0.2937], ["O", 0.8739, 0.1822, 0.4812], ["O", 0.5702, 0.0342, 0.8707], ["O", 0.7362, 0.6255, 0.7242], ["O", 0.5233, 0.8495, 0.2466], ["O", 0.3909, 0.0769, 0.8435], ["La", 0.447, 0.6549, 0.5667], ["O", 0.7685, 0.0117, 0.7125], ["O", 0.7768, 0.7186, 0.2449], ["La", 0.685, 0.7554, 0.6836], ["O", 0.0768, 0.185, 0.449], ["O", 0.9178, 0.9132, 0.6559], ["O", 0.1434, 0.6631, 0.8013], ["O", 0.0785, 0.1431, 0.7436], ["O", 0.4987, 0.5981, 0.6494], ["O", 0.751, 0.861, 0.3121], ["O", 0.2313, 0.0516, 0.2908], ["La", 0.7222, 0.0109, 0.2658], ["O", 0.6144, 0.6487, 0.3766], ["La", 0.1539, 0.8804, 0.3472], ["O", 0.9132, 0.9798, 0.5651], ["O", 0.4826, 0.9077, 0.4492], ["O", 0.7523, 0.4138, 0.5803], ["O", 0.9712, 0.8738, 0.3051], ["O", 0.5601, 0.3498, 0.3978], ["O", 0.2768, 0.6212, 0.6819], ["O", 0.6806, 0.2606, 0.4637], ["O", 0.0205, 0.2601, 0.8144], ["Si", 0.0501, 0.6127, 0.753], ["La", 0.2726, 0.1147, 0.7895], ["O", 0.1649, 0.3726, 0.6823], ["O", 0.7296, 0.1098, 0.7939], ["O", 0.7902, 0.243, 0.282], ["O", 0.2339, 0.9229, 0.7675], ["La", 0.1668, 0.2266, 0.5447], ["O", 0.3805, 0.0316, 0.3652], ["La", 0.7996, 0.5811, 0.5253], ["O", 0.5896, 0.3412, 0.6592], ["O", 0.392, 0.6502, 0.3054], ["O", 0.4702, 0.9407, 0.7848], ["O", 0.0861, 0.9845, 0.4069], ["O", 0.6362, 0.8603, 0.7873], ["Si", 0.4658, 0.9953, 0.3313], ["O", 0.424, 0.2877, 0.7315], ["Si", 0.267, 0.6981, 0.8348], ["La", 0.3718, 0.3913, 0.6666], ["O", 0.979, 0.7375, 0.4083], ["O", 0.7092, 0.2836, 0.8471], ["Si", 0.0859, 0.4204, 0.5791], ["O", 0.8181, 0.1705, 0.8865], ["O", 0.1776, 0.425, 0.3129], ["O", 0.8259, 0.4979, 0.6754], ["O", 0.1913, 0.0881, 0.489], ["O", 0.0048, 0.4346, 0.5343], ["O", 0.3432, 0.34, 0.494], ["O", 0.0738, 0.4904, 0.6291], ["O", 0.7641, 0.056, 0.6035], ["La", 0.6411, 0.5622, 0.2958], ["O", 0.2303, 0.8144, 0.4436], ["Si", 0.4565, 0.3485, 0.5302], ["Si", 0.9737, 0.228, 0.4351], ["O", 0.4947, 0.8063, 0.7122], ["O", 0.0047, 0.5573, 0.3686], ["La", 0.5084, 0.7617, 0.388], ["La", 0.5959, 0.0519, 0.6608], ["La", 0.9824, 0.1394, 0.6702], ["La", 0.0881, 0.8623, 0.4892], ["Si", 0.1672, 0.1249, 0.4326], ["Si", 0.7335, 0.3807, 0.6396], ["O", 0.32, 0.723, 0.5089], ["O", 0.2306, 0.5956, 0.8792], ["Si", 0.5519, 0.2851, 0.718], ["Si", 0.2128, 0.0412, 0.6266], ["O", 0.3321, 0.5513, 0.3929], ["O", 0.1165, 0.1091, 0.8371], ["O", 0.33, 0.8649, 0.6859], ["O", 0.5351, 0.1479, 0.7182], ["Si", 0.0263, 0.132, 0.8011], ["Si", 0.3889, 0.7604, 0.2705], ["O", 0.4109, 0.3724, 0.5841], ["La", 0.1178, 0.575, 0.4668], ["O", 0.8764, 0.9764, 0.2355], ["Si", 0.6932, 0.8149, 0.478], ["O", 0.0441, 0.3777, 0.4242], ["O", 0.3609, 0.854, 0.3088], ["Si", 0.4337, 0.9757, 0.8406], ["O", 0.7561, 0.261, 0.6444], ["Si", 0.3763, 0.7655, 0.6717], ["O", 0.8025, 0.4885, 0.4264], ["O", 0.6805, 0.805, 0.5971], ["Si", 0.9012, 0.5952, 0.385], ["O", 0.7136, 0.2752, 0.3673], ["O", 0.3465, 0.0671, 0.6044], ["La", 0.4678, 0.4696, 0.4271], ["Si", 0.2108, 0.8686, 0.7127], ["O", 0.7096, 0.8902, 0.4243], ["O", 0.636, 0.3577, 0.2899], ["O", 0.1026, 0.9546, 0.5851], ["La", 0.6846, 0.0807, 0.4306], ["O", 0.3494, 0.9617, 0.5181], ["O", 0.4445, 0.3447, 0.2382], ["O", 0.551, 0.6941, 0.4806], ["O", 0.8785, 0.0135, 0.802], ["O", 0.5822, 0.9777, 0.3508], ["O", 0.0593, 0.4958, 0.7285], ["H", 0.495, 0.3163, 0.2206], ["H", 0.1609, 0.0433, 0.2714], ["H", 0.261, 0.7352, 0.2074], ["H", 0.3835, 0.3394, 0.2132], ["H", 0.168, 0.5095, 0.8725], ["H", 0.7098, 0.3236, 0.8154], ["H", 0.9523, 0.248, 0.8363], ["H", 0.8316, 0.1003, 0.8905]]}, "definitions": "The barrier for holes is the channel's valence edge less the insulator's, and that for electrons is the insulator's conduction edge less the channel's. By our own rule, the glass's valence edge passes over one filled level for every 20 anions, which in oxides usually puts it 0.2 to 0.7 eV under the highest, and with nitrogen can put it further. Its conduction edge passes over up to as many empty levels that are spread over fewer than ten atoms.", "run_times": ["r²SCAN and HSE06 on the channel in our DFT code, 2 runs (3 to 12 atoms): 17 to 235 s each on 16 vCPUs (AMD EPYC, Intel Xeon).", "melt, quench and vibrations of the glass with PET-MAD, 6 runs (112 atoms): 1,949 to 2,708 s each on 4 vCPUs (AMD EPYC).", "r²SCAN relaxation of the glass in our DFT code, 6 runs (112 atoms): 209 to 543 s each on 16 vCPUs (AMD EPYC).", "levels of the glass in our DFT code, once with HSE06 and twice with dielectric-dependent PBE0, 6 runs (112 atoms): 307 to 638 s each on 16 vCPUs (AMD EPYC).", "melt and quench of the film with PET-MAD, 16 runs (152 atoms): 1,329 to 2,670 s each on 4 vCPUs (AMD EPYC, Intel Xeon).", "relaxation of the sheet on the film with PET-MAD and D3, 16 runs (188 atoms): 580 to 954 s each on 4 vCPUs (AMD EPYC).", "r²SCAN+rVV10 relaxation of the stack in our DFT code, 16 runs (188 atoms): 109 to 526 s each on 16 vCPUs (AMD EPYC, Intel Xeon)."]}